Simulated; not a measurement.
{"formula": "Ba2LaFeO6", "space_group": "Fm-3m", "property": "electronic permittivity and Born charges", "method": {"name": "HSE06 perturbation theory, with the ions held, on the structure from r²SCAN+U (U = 2.5 eV on Fe), in its magnetic order and averaged over that order's domains", "program": "dft", "known_error": "In our tests of HSE06 on 15 magnetic insulators, beside four in which it gave no value or didn't finish, the electronic permittivity was typically 6% from the measured one, and no crystal's mean error was much over 10%, except in two compounds of Eu, whose values were 20 and 51% too high."}, "notes": ["The indices and the reflectance, at normal incidence, hold well below the gap and above the vibrations, and the polarisability is by Clausius and Mossotti's relation.", "Tensors have x along a and y in the plane of a and b, and a Born tensor is that of the atom at its site's listed position, with a row for each direction of the field.", "The structure's stability wasn't tested in HSE06.", "The remaining notes are on the crystal's structure and ground state.", "In our tests on oxides, the gap in r²SCAN with a U missed measured ones by 0.5 eV on average, and was about as often too wide as too narrow.", "r²SCAN+U can choose the wrong magnetic order, or give one to a crystal that really has none."], "caution": "The crystal's structure or ground state is in some doubt; see the notes after the results.", "values": {"electronic_permittivity": 5.99, "refractive_index": 2.45, "principal_refractive_indices": [2.448, 2.448, 2.448], "birefringence": 0.0, "reflectance_below_the_gap": 0.176, "electronic_polarisability_Å3_per_formula_unit": 22.1, "electronic_permittivity_tensor": [[5.99, 0, 0], [0, 5.99, 0], [0, 0, 5.99]], "born_charges_e": [{"site": "Ba", "mean": 2.74}, {"site": "La", "mean": 5.86}, {"site": "Fe", "mean": 4.83}, {"site": "O", "mean": -2.7, "tensor": [[-5.11, 0, 0], [0, -1.49, 0], [0, 0, -1.49]]}]}, "structure": {"cell": {"a": 8.406}, "sites": [["Ba", "8c", 0.25, 0.25, 0.25], ["La", "4a", 0, 0, 0], ["Fe", "4b", 0.5, 0.5, 0.5], ["O", "24e", 0.2767, 0, 0]], "relaxed_in": "r²SCAN+U (U = 2.5 eV on Fe)", "starting_structure": "a calculated one from the Alexandria database"}, "ground_state": {"method": "r²SCAN+U", "program": "dft", "energy_above_hull_meV_per_atom": 39, "magnetic_order": "antiferromagnetic"}, "notes_on_the_results": {"notes": ["The remaining notes are on the crystal's structure and ground state.", "In rougher runs, whose k-points may differ, another magnetic order lies only 1.1 meV per Fe above the one that is given, and has a gap in r²SCAN+U that is about 0.5 eV narrower."]}, "run_times": {"this_property": ["HSE06 single point (20 atoms, 25 k-points, spin-polarised): 38 s on 16 vCPUs (Intel Xeon).", "HSE06 DFPT permittivity and Born charges with their ground state (20 atoms, 25 k-points, further k-points of its own for the field's response, spin-polarised): 10 min on 32 vCPUs (Intel Xeon).", "Together these used 5.7 vCPU-hours."]}}